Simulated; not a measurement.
{"formula": "ScMg2Ag3", "space_group": "P4/mmm", "property": "orbital make-up of the electronic states", "method": {"name": "r²SCAN, with Löwdin's projections of the states", "program": "our DFT code", "known_error": "In our tests on 61 crystals, our DFT code and VASP agreed within 0.05 eV on a centre and 1 point on a share nine times in ten, but another choice of orbitals often changes a share by 10 to 60% of itself, and typically moves a centre by 0.1 eV, or by 0.3 for an early metal's d and 0.7 for a metal's p."}, "notes": ["Our DFT code projects the states on free atoms' orbitals, made orthogonal by Löwdin's method, and our own script averages over energy, so counts and shares are approximate.", "A shell's centre is the mean energy of the middle 80% of its filled states, over all its element's atoms, and its marks are the means around their 10% and 90% points. Its count includes its share of the bonds, so a formally empty shell has one too.", "Energies are from the Fermi level, and states are counted down to −12 eV, or −17 for Sc 3d. A shell may have gaps between its marks, so its centre is a mean and needn't be a level. Weight in a distant band can pull a mark far out, and the centre too.", "Densities of states are of both spins, and are converged to about 5%, except beside narrow peaks and in dips. Those at the Fermi level are averaged over about 0.1 eV, so beside a steep edge they take in its tail.", "The d shell of Sc is wide enough to take in part of the neighbours' states, so its weight in the filled states and at the Fermi level can be too high."], "caution": "Some of these results are doubtful; see the notes after them.", "values": {"filled_shells": {"Sc 3d": {"electrons_per_atom": 1.9, "centre_eV": -1.76, "lower_mark_eV": -5.5, "upper_mark_eV": -0.2}, "Ag 4d": {"electrons_per_atom": 9.8, "centre_eV": -5.35, "lower_mark_eV": -5.9, "upper_mark_eV": -4.7}}, "states_at_the_fermi_level_per_eV_per_atom": 0.47, "mean_states_per_eV_per_atom_in_ranges_from_the_fermi_level": {"−1.5 to 0 eV": 0.4, "−0.3 to 0 eV": 0.44, "0 to 0.3 eV": 0.47, "0 to 1.5 eV": 0.52}, "shares_at_the_fermi_level_percent": {"Sc 3d": 40, "Ag 4d": 5, "the rest": 55}, "states_at_the_fermi_level_per_eV_per_atom_of_its_element": {"Sc 3d": 1.13, "Ag 4d": 0.043}}, "structure": {"cell": {"a": 3.323, "c": 10.162}, "sites": [["Sc", "1a", 0, 0, 0], ["Mg", "2g", 0, 0, 0.3362], ["Ag", "1d", 0.5, 0.5, 0.5], ["Ag", "2h", 0.5, 0.5, 0.1745]], "relaxed_in": "r²SCAN", "starting_structure": "a calculated one from the Alexandria database"}, "ground_state": {"method": "r²SCAN", "program": "our DFT code", "energy_above_hull_meV_per_atom": 19, "magnetic_order": "none"}, "notes_on_the_results": {"notes": ["Within 1.5 eV of the Fermi level the density of states, per eV and atom and averaged over about 0.1 eV, is highest (0.69) at +0.70 eV. Within 1.5 eV of the Fermi level it is lowest (0.31) at the lower end of that range.", "The rest of the states lies in shells that aren't named, such as most elements' outer s, or in no orbital, as between the atoms. At the Fermi level it is so large that the named shells are a poor description. Most metals' empty p shells aren't projected on, so their neighbours' counts and shares take in part of that weight."]}, "run_times": {"this_property": ["Our DFT code, r²SCAN single point with density of states (6 atoms, 484 k-points, 2,800-point k-mesh for the density of states): 30 s on 4 vCPUs (AMD EPYC)."]}}